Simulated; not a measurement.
{"formula": "CaCd2P2", "space_group": "P-3m1", "property": "surface energy and band edges", "of": {"face": "(0 0 0 1)", "termination": "Cd, with P at 0.85 Å beneath it as cut"}, "method": {"name": "r²SCAN on a slab, with HSE06 for the band edges that are marked so", "program": "dft", "known_error": "In our tests on ten faces, ionisation energies were on average 0.4 eV off in HSE06 and 0.8 in r²SCAN, and up to 1.1 and 1.7 too low (MgO), and seven faces' affinities 0.3 and 0.4 eV off on average, and up to 0.9 and 1.2; the surface energy is untested."}, "notes": ["The cut breaks 12.6 Cd–P (2.80 Å) bonds per nm², besides 18.8 Cd–Cd (3.15 Å) contacts, for the two new faces together.", "The slab is bare and stoichiometric. A learned potential (PET-OMat) chose its cut and starting positions, from which r²SCAN relaxed it, with its middle held. A reconstruction may have been missed.", "The remaining notes are on the crystal's structure and ground state.", "The gap in r²SCAN is typically 20 to 30% too narrow, by our tests."], "values": {"surface_energy_J_per_m2": 0.53, "ionisation_energy_eV": 4.13, "electron_affinity_eV": 2.79, "ionisation_energy_hse06_eV": 4.23, "electron_affinity_hse06_eV": 2.64, "gap_at_face_eV": 1.34, "tensile_surface_stress_averaged_over_directions_N_per_m": 0.5, "outer_atoms_move_out_from_slab_middle_A": {"Cd": -0.21}}, "structure": {"cell": {"a": 4.288, "c": 7.043}, "sites": [["Ca", "1a", 0, 0, 0], ["Cd", "2d", "1/3", "2/3", 0.3617], ["P", "2d", "1/3", "2/3", 0.7592]], "relaxed_in": "r²SCAN", "starting_structure": "a measured one from the Crystallography Open Database", "slab": {"atoms": 15, "thickness_A": 21.1, "surface_cell": {"a": 4.29, "b": 4.29, "gamma": 120.0}}}, "ground_state": {"method": "r²SCAN", "program": "dft", "energy_above_hull_meV_per_atom": 0, "magnetic_order": "none"}, "run_times": {"this_property": ["The learned potential PET-OMat, first guess at the structure, which DFT may not use (5 atoms): 12 s on 4 vCPUs (AMD EPYC).", "The learned potential PET-OMat, screening and relaxations of candidate slabs, 3 runs (at most 128 atoms): from 37 s (1 face) to 4.4 min (12 faces) on 16 vCPUs (AMD EPYC), summing to 6.7 min.", "r²SCAN relaxation in a fixed cell, 2 runs (16 k-points, cell with vacuum): 6 s (15 atoms, 2 steps) and 12 s (10 atoms, 4 steps) on 4 vCPUs.", "r²SCAN relaxation in a fixed cell, 4 runs (cell with vacuum): from 17 s (25 atoms, 8 k-points, 4 steps) to 36 s (60 atoms, 6 k-points, 4 steps) on 16 vCPUs (AMD EPYC), summing to 99 s.", "r²SCAN single point, 8 runs: from 4 s (10 atoms, 25 k-points, cell with vacuum) to 37 s (40 atoms, 4 k-points, cell with vacuum) on 4 vCPUs, summing to 97 s.", "r²SCAN single point, 4 runs (cell with vacuum): from 12 s (25 atoms, 15 k-points) to 23 s (60 atoms, 9 k-points) on 16 vCPUs (AMD EPYC), summing to 72 s.", "r²SCAN single point with band energies, 3 runs: from 3 s (5 atoms, 75 k-points, bands at 1 k-point) to 10 s (15 atoms, 25 k-points, bands at 16 k-points, cell with vacuum) on 4 vCPUs, summing to 20 s.", "r²SCAN single point with band energies, 2 runs (cell with vacuum): 56 s (60 atoms, 9 k-points, bands at 16 k-points) and 66 s (35 atoms, 15 k-points, bands at 35 k-points) on 16 vCPUs (AMD EPYC).", "HSE06 single point with band energies (5 atoms, 196 k-points, bands at 1 k-point): 24 s on 16 vCPUs (AMD EPYC).", "HSE06 single point, 3 runs (cell with vacuum): from 9 s (10 atoms, 9 k-points) to 67 s (40 atoms, 4 k-points) on 16 vCPUs (AMD EPYC), summing to 1.7 min.", "Together these used 3.8 vCPU-hours.", "These runs were for 3 cuts of its faces together."]}}